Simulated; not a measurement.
{"formula": "Hg2Mn3O8", "space_group": "C2/m", "property": "lattice thermal conductivity", "of": {"temperature_K": 600}, "method": {"name": "the phonons' Boltzmann equation with three-phonon, four-phonon and isotope scattering but none by spins, and wave-like tunnelling between branches, on forces from r²SCAN+U", "program": "The DFT code, phono3py 4.13 and FourPhonon 1.3, with our own scripts for the force constants", "known_error": "In our test of r²SCAN near 300 K on 44 crystals that are bonded in three dimensions, it lay typically 13% above single crystals' measured values and 50% above polycrystals', and one in ten was off by a factor of 2. None of those was a metal or a magnet, or held hydrogen."}, "notes": ["The crystal is taken as perfectly ordered, and any mixing of its elements on one kind of site, as in a solid solution, would usually lower the conductivity, and greatly if their masses differ widely.", "The conductivity is a mean over directions, for the perfect lattice as it is at 0 K, whether or not that survives to this temperature.", "The force constants were fitted to the forces in 54 randomly displaced supercells, with Born charges found by perturbation theory with PBEsol+U, on the crystal as relaxed in that, with a U of 3.9 eV on Mn.", "The forces are those of the antiferromagnetic state that was calculated, at 0 K. Heat that the spins carry is left out, and so is their scattering of phonons. That scattering would lower the lattice's part, above all where the spins are disordered. In our test at 300 K, MnF₂, MnO and MnTe, and NiO and Fe₂O₃ with a U, came out at 0.7 to 1.4 times their measured conductivities, but Cr₂O₃ at 3.4 times.", "The strongest bonds set the cubic forces' share, which says little of a loosely held atom.", "The carriers' medians are weighted by the heat that each mode carries, and that of the free path needn't be the product of the other two. These medians follow whichever modes still carry the heat, so more scattering can raise them.", "Branches are counted from the lowest at each wavevector.", "The phonons' mesh has 630 wavevectors, and a listed mode's share of the heat is that of all its equivalent wavevectors together. The modes nearest Γ also stand for the longer waves that the mesh misses, so their shares, and those of the lowest frequencies, depend on the mesh.", "Tunnelling between branches is in the conductivity, and is left out of the shares of the heat and of the medians.", "An element's sites are numbered in the order in which the structure lists them.", "The heat capacity and the diffusivity too are the vibrations' alone.", "Wavevectors q are in the reciprocal axes of the conventional cell.", "The values leave out spin–orbit coupling.", "The remaining notes are on the crystal's structure and ground state.", "In our tests on oxides, the gap in r²SCAN with a U missed measured ones by 0.5 eV on average, and was about as often too wide as too narrow.", "r²SCAN+U can choose the wrong magnetic order, or give one to a crystal that really has none."], "values": {"conductivity_W_per_m_K": 2.8, "conductivity_by_axis_W_per_m_K": {"a": 2.4, "b": 2.7, "c": 3.8}, "principal_conductivities_W_per_m_K": [2.0, 2.7, 3.8], "isotopically_pure_conductivity_W_per_m_K": 2.8, "conductivity_in_100_nm_grains_W_per_m_K": 2.4, "conductivity_by_axis_within_one_100_nm_grain_W_per_m_K": {"a": 1.8, "b": 2.4, "c": 3.3}, "frequency_below_which_heat_is_carried_in_100_nm_grains_cm-1": {"50%": 81, "90%": 392}, "percent_of_heat_by_the_lowest_three_branches_in_100_nm_grains": 49, "lattice_thermal_diffusivity_mm2_per_s": 0.87, "isochoric_heat_capacity_MJ_per_m3_K": 3.27, "heat_carriers": {"median_free_path_nm": 8.4, "median_speed_km_per_s": 2.5, "median_lifetime_ps": 4.3, "percent_of_heat_capacity_that_carries_half_the_heat": 1.4}, "frequency_below_which_heat_is_carried_cm-1": {"50%": 59, "90%": 354}, "percent_of_heat_by_frequency_cm-1": {"0 to 100": 61, "100 to 200": 14, "200 to 300": 11, "300 to 400": 6, "400 to 500": 3, "500 to 600": 3, "over 600": 2}, "percent_of_heat_by_branch": {"1": 15, "2": 22, "3": 21, "4": 2, "5": 1, "6": 1, "7 to 39": 39}, "modes_that_carry_the_most_heat": [{"branch": 3, "at": "q = (1/5, 0, 0)", "equivalent_wavevectors": 2, "frequency_cm-1": 33, "speed_km_per_s": 5.2, "lifetime_ps": 30, "percent_of_heat": 4.2}, {"branch": 3, "at": "q = (0, 0, 1/9)", "equivalent_wavevectors": 2, "frequency_cm-1": 42, "speed_km_per_s": 4.8, "lifetime_ps": 17, "percent_of_heat": 2.7}, {"branch": 2, "at": "q = (1/5, 1/7, 0)", "equivalent_wavevectors": 4, "frequency_cm-1": 29, "speed_km_per_s": 3.0, "lifetime_ps": 23, "percent_of_heat": 2.4}, {"branch": 3, "at": "q = (1/5, 0, −1/9)", "equivalent_wavevectors": 2, "frequency_cm-1": 46, "speed_km_per_s": 4.9, "lifetime_ps": 14, "percent_of_heat": 2.2}, {"branch": 2, "at": "q = (1/5, 0, −1/9)", "equivalent_wavevectors": 2, "frequency_cm-1": 23, "speed_km_per_s": 2.9, "lifetime_ps": 39, "percent_of_heat": 2.2}, {"branch": 3, "at": "q = (0, 1/7, 0)", "equivalent_wavevectors": 2, "frequency_cm-1": 43, "speed_km_per_s": 4.0, "lifetime_ps": 14, "percent_of_heat": 1.7}, {"branch": 2, "at": "q = (0, 1/7, 0)", "equivalent_wavevectors": 2, "frequency_cm-1": 23, "speed_km_per_s": 2.8, "lifetime_ps": 28, "percent_of_heat": 1.7}, {"branch": 3, "at": "q = (1/5, 1/7, 0)", "equivalent_wavevectors": 4, "frequency_cm-1": 48, "speed_km_per_s": 3.9, "lifetime_ps": 8.4, "percent_of_heat": 1.5}], "heat_capacity_weighted_anharmonic_linewidth_percent_of_frequency": 3.2, "cubic_forces_at_classical_thermal_displacements_percent_of_harmonic": 20, "four_phonon_percent_of_heat_carrying_phonons_scattering": 13, "tunnelling_percent_of_conductivity": 18}, "structure": {"cell": {"a": 10.989, "b": 5.832, "c": 4.979, "beta": 107.33}, "sites": [["Hg", "4i", 0.278, 0, 0.8384], ["Mn", "2a", 0, 0, 0], ["Mn", "4h", 0, 0.2569, 0.5], ["O", "4i", 0.0936, 0, 0.3927], ["O", "4i", 0.3998, 0, 0.5528], ["O", "8j", 0.0992, 0.2222, 0.8809]], "relaxed_in": "r²SCAN+U (U = 1.7 eV on Mn)", "starting_structure": "a calculated one, made by putting other elements into a structure from the Materials Project or the Crystallography Open Database and relaxing it with the learned potential PET-OMat"}, "ground_state": {"method": "r²SCAN+U", "program": "dft", "energy_above_hull_meV_per_atom": 0, "magnetic_order": "antiferromagnetic"}, "notes_on_the_results": {"notes": ["The direction of the lowest principal value lies 10° from the normal to b and c.", "The conductivity would be 13% higher without four-phonon scattering, and unchanged in the relaxation-time approximation.", "Our own correction for the longest sound waves, which phono3py's mesh samples poorly, gives 10% of the conductivity.", "The grains' walls are taken to scatter every phonon. The conductivity in grains includes 0.51 W/(m K) of tunnelling, which was calculated again with the walls' scattering added to the modes' widths. The values by axis within one grain include tunnelling.", "Tunnelling isn't calculated again for the mean values without four-phonon scattering and with one isotope of each element, but is held at 0.50 W/(m K).", "By the fitted force constants, the lowest optical mode at Γ is 85 cm⁻¹, moving the atoms mostly along c, with 100% of its kinetic energy on Hg; and the lowest mode of the waves that double the cell, at the zone-boundary point q = (1, 0, 0), is 36 cm⁻¹, moving the atoms mostly along b, with 49% of its kinetic energy on Mn (32% on Mn2 and 17% on Mn1), 35% on O (16% on O3) and 16% on Hg. Under 40 cm⁻¹ the fit can be off by tens of cm⁻¹, and can hide a weak instability. A mode can be low because its atoms are heavy, so these shares needn't show which atom is held most loosely.", "A separate calculation of its harmonic spectrum, by frozen waves, found no imaginary mode at its own wavevectors."]}, "run_times": {"this_property": ["Drawing of randomly displaced supercells: 2 s on 4 vCPUs (AMD EPYC).", "r²SCAN+U single point, 58 runs (spin-polarised): from 44 s (78 atoms, 12 k-points) to 6.2 min (104 atoms, 12 k-points) on 16 vCPUs (Intel Xeon), summing to 1.8 h.", "PBEsol+U single point (26 atoms, 36 k-points, spin-polarised): 25 s on 4 vCPUs (Intel Xeon).", "PBEsol+U single point (26 atoms, 140 k-points, spin-polarised): 43 s on 16 vCPUs (Intel Xeon).", "PBEsol+U relaxation (26 atoms, 36 k-points, spin-polarised, 6 steps): 9 s on 16 vCPUs (Intel Xeon).", "PBEsol+U single point with band energies, 3 runs (26 atoms, 140 k-points, spin-polarised): from 23 s (bands at 22 k-points) to 41 s (bands at 48 k-points) on 16 vCPUs (Intel Xeon), summing to 98 s.", "PBEsol+U DFPT permittivity and Born charges with their ground state (26 atoms, 72 k-points, further k-points of its own for the field's response, spin-polarised): 89 s on 16 vCPUs (Intel Xeon).", "phono3py and FourPhonon, phonon Boltzmann transport with three-phonon scattering and randomly sampled four-phonon processes, after a fit of force constants to given forces (13 atoms, 630 three-phonon q-points): 5.5 min on 16 vCPUs (AMD EPYC).", "Together these used 31 vCPU-hours."]}}